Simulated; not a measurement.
{"formula": "C10H17N3O5S", "space_group": "P2_1", "property": "effective masses", "method": {"name": "r²SCAN+rVV10 without spin–orbit coupling or phonons, as the bare bands' conductivity masses, averaged over each edge's carriers at 300 K", "program": "The DFT code and BoltzTraP2 26.3.1"}, "notes": ["A carrier's mass is the harmonic mean over directions.", "The distance to the next band is the least at one k-point, among the states within 0.1 eV of the edge.", "A density-of-states mass gives the effective density of states at 300 K, and can lie under the conductivity mass where a band isn't parabolic.", "Values are capped at 50 mₑ. A heavier mass is only rough, and the interpolation's noise can make it far too light.", "Coordinates of k are in the reciprocal axes of the conventional cell.", "The remaining notes are on the crystal's structure and ground state.", "In a crystal of molecules, the gap in r²SCAN+rVV10 was typically 35 to 45% narrower than by G₀W₀ in our tests."], "structure": {"cell": {"a": 4.599, "b": 10.158, "c": 13.464, "beta": 98.41}, "sites": [["C", "2a", 0.0191, 0, 0.4611], ["C", "2a", 0.0745, 0.4666, 0.6386], ["C", "2a", 0.0566, 0.0271, 0.2865], ["C", "2a", 0.0715, 0.8988, 0.8424], ["C", "2a", 0.1706, 0.68, 0.2967], ["C", "2a", 0.236, 0.0948, 0.4875], ["C", "2a", 0.2759, 0.5505, 0.2589], ["C", "2a", 0.2795, 0.1232, 0.3103], ["C", "2a", 0.3602, 0.1566, 0.4124], ["C", "2a", 0.4108, 0.1807, 0.231], ["H", "2a", -0.0147, 0.7179, 0.2445], ["H", "2a", 0.0293, 0.92, 0.6926], ["H", "2a", 0.1045, 0.669, 0.3707], ["H", "2a", 0.2014, 0.4407, 0.8232], ["H", "2a", 0.2451, 0.3937, 0.6583], ["H", "2a", 0.2648, 0.3873, 0.4867], ["H", "2a", 0.3038, 0.1219, 0.5651], ["H", "2a", 0.3456, 0.7531, 0.302], ["H", "2a", 0.3136, 0.1013, 0.9762], ["H", "2a", 0.3289, 0.1481, 0.155], ["H", "2a", 0.3581, 0.563, 0.1877], ["H", "2a", 0.3684, 0.763, 0.9072], ["H", "2a", 0.3574, 0.7807, 0.6202], ["H", "2a", 0.354, 0.5926, 0.0294], ["H", "2a", 0.3326, 0.8997, 0.1396], ["H", "2a", 0.4547, 0.5096, 0.3125], ["H", "2a", 0.4794, 0.2872, 0.8974], ["O", "2a", -0.0193, 0.9978, 0.1891], ["O", "2a", 0.0957, 0.4421, 0.4626], ["O", "2a", 0.4424, 0.7537, 0.5601], ["O", "2a", 0.4798, 0.355, 0.8452], ["O", "2a", 0.4911, 0.1557, 0.9808], ["N", "2a", 0.0422, 0.4534, 0.2443], ["N", "2a", 0.2807, 0.8065, 0.8407], ["N", "2a", 0.3791, 0.7672, 0.7544], ["S", "2a", 0.025, 0.4354, 0.0428]], "relaxed_in": "r²SCAN+rVV10", "starting_structure": "a measured one from the Crystallography Open Database"}, "values": {"electron_mass_mₑ": 11, "electron_masses_by_direction_mₑ": {"along b": 8.1, "at 14° from a": 8.3, "at 14° from the normal to the ab plane": 29}, "electron_density_of_states_mass_mₑ": 5.9, "effective_density_of_conduction_states_at_300_K_per_cm3": 3.6e+20, "conduction_bottom_at": "zone-boundary point k = (0.5, 0, 0)", "distance_to_the_next_conduction_band_eV": 0.0, "hole_mass_mₑ": 5.9, "hole_masses_by_direction_mₑ": {"along a": 2.0, "along b": "over 50", "normal to the ab plane": "over 50"}, "hole_density_of_states_mass_mₑ": 9.9, "effective_density_of_valence_states_at_300_K_per_cm3": 7.8e+20, "valence_top_at": "zone-boundary point k = (0.5, 0.5, −0.5)", "distance_to_the_next_valence_band_eV": 0.0}, "ground_state": {"method": "r²SCAN+rVV10", "program": "dft", "energy_above_hull_meV_per_atom": 177, "magnetic_order": "none"}, "notes_on_the_results": {"notes": ["The valence band comes within 0.02 eV of its top at the zone-boundary point k = (0.5, 0, 0) too.", "Holes, whose edge lies at the zone-boundary point k = (0.5, 0.5, −0.5): 2.02 mₑ along a, 120 along b and 270 normal to the ab plane, with a harmonic mean of 5.92. Their band comes within 0.02 eV of that edge at the zone-boundary point k = (0.5, 0, 0), where the gap counts as direct. Their density-of-states mass, with all bands and valleys, is 9.85 mₑ. Two bands meet at the edge, to within 5 meV."], "on_the_method": {"known_error": "We have no test on crystals of molecules or on bands as narrow as its electrons' and holes', whose masses depend strongly on the functional, and whose real carriers often hop as small polarons."}}, "run_times": {"this_property": ["r²SCAN+rVV10 single point with band energies, 5 runs (72 atoms, 20 k-points): from 16 s (bands at 1 k-point) to 2.8 min (bands at 320 k-points) on 16 vCPUs (Intel Xeon), summing to 8.2 min.", "BoltzTraP2, band interpolation and Boltzmann transport (72 atoms, 4 bands, 144 irreducible k-points): 2 s on 4 vCPUs (AMD EPYC).", "Together these used 2.2 vCPU-hours."]}}